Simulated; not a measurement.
{"formula": "CaZnIn3", "space_group": "I4mm", "property": "orbital make-up of the electronic states", "method": {"name": "r²SCAN, with Löwdin's projections of the states", "program": "our DFT code", "known_error": "In our tests on 61 crystals, our DFT code and VASP agreed within 0.05 eV on a centre and 1 point on a share nine times in ten, but another choice of orbitals often changes a share by 10 to 60% of itself, and typically moves a centre by 0.1 eV, or by 0.3 for an early metal's d and 0.7 for a metal's p."}, "notes": ["Our DFT code projects the states on free atoms' orbitals, made orthogonal by Löwdin's method, and our own script averages over energy, so counts and shares are approximate.", "A shell's centre is the mean energy of the middle 80% of its filled states, over all its element's atoms, and its marks are the means around their 10% and 90% points. Its count includes its share of the bonds, so a formally empty shell has one too.", "In our tests against measurement (in arXiv:1505.05245 and arXiv:2007.11150), r²SCAN put the d states of Zn and Cd 1.6 to 3.2 eV too high.", "Energies are from the Fermi level, and states are counted down to −17 eV. A shell may have gaps between its marks, so its centre is a mean and needn't be a level. Weight in a distant band can pull a mark far out, and the centre too.", "Densities of states are of both spins, and are converged to about 5%, except beside narrow peaks and in dips. Those at the Fermi level are averaged over about 0.1 eV, so beside a steep edge they take in its tail.", "The rest of the states lies in shells that aren't named, such as most elements' outer s, or in no orbital, as between the atoms. Most metals' empty p shells aren't projected on, so their neighbours' counts and shares take in part of that weight.", "The empty d shell of Ca is projected on for the shares, and not for the counts.", "The d shell of Ca is wide enough to take in part of the neighbours' states, so its weight at the Fermi level can be too high.", "These states are calculated without spin–orbit coupling, which would split In 5p."], "structure": {"cell": {"a": 4.515, "c": 12.136}, "sites": [["Ca", "2a", 0, 0, 0], ["Zn", "2a", 0, 0, 0.3977], ["In", "2a", 0, 0, 0.6094], ["In", "4b", 0, 0.5, 0.2678]], "relaxed_in": "r²SCAN", "starting_structure": "a guess, made by putting other elements into another crystal's structure, and relaxing or resizing it with learned potentials"}, "values": {"filled_shells": {"Zn 3d": {"electrons_per_atom": 10.0, "centre_eV": -7.84, "lower_mark_eV": -8.0, "upper_mark_eV": -7.7}, "In 5s": {"electrons_per_atom": 1.2, "centre_eV": -5.78, "lower_mark_eV": -9.1, "upper_mark_eV": -1.9}, "In 5p": {"electrons_per_atom": 2.5, "centre_eV": -3.11, "lower_mark_eV": -7.5, "upper_mark_eV": -0.7}}, "states_at_the_fermi_level_per_eV_per_atom": 0.18, "mean_states_per_eV_per_atom_in_ranges_from_the_fermi_level": {"−1.5 to 0 eV": 0.35, "−0.3 to 0 eV": 0.21, "0 to 0.3 eV": 0.2, "0 to 1.5 eV": 0.38}, "shares_at_the_fermi_level_percent": {"In 5p": 56, "Ca 3d": 19, "In 5s": 13, "Zn 3d": 1, "the rest": 11}, "states_at_the_fermi_level_per_eV_per_atom_of_its_element": {"Ca 3d": 0.17, "Zn 3d": 0.005, "In 5s": 0.04, "In 5p": 0.17}}, "ground_state": {"method": "r²SCAN", "program": "our DFT code", "energy_above_hull_meV_per_atom": 26, "magnetic_order": "none"}, "notes_on_the_results": {"notes": ["Within 1.5 eV of the Fermi level the density of states, per eV and atom and averaged over about 0.1 eV, is highest (0.61) at +1.00 eV. Within 1.5 eV of the Fermi level it is lowest (0.18) at the Fermi level."]}, "run_times": {"this_property": ["Our DFT code, r²SCAN single point with density of states, 2 runs (5 atoms, 9×9×9 k-mesh, 16×16×16 k-mesh for the density of states): 19 to 20 s each on 16 vCPUs (Intel Xeon).", "Of these, the runs added for the analysis of the shells (methods run: r²SCAN) used 5.1 vCPU-minutes.", "Of these, the runs added for the analysis of the Fermi level (methods run: r²SCAN) used 5.3 vCPU-minutes.", "A calculation may also rest on runs that weren't added for it."]}}